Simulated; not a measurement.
{"formula": "K2ThSe3", "space_group": "C2/m", "property": "refractive index and optical absorption", "method": {"name": "r²SCAN+rVV10 by independent particles, moved to HSE06's gap, without excitons, local fields, phonons or spin–orbit coupling", "program": "dft", "known_error": "In our tests on 54 crystals with direct gaps over 1.2 eV, it missed the refractive index measured below the gap by 3% on average, while Abbe numbers were about a quarter too high, and absorption near the edge was often only half the measured."}, "notes": ["The onsets share the error of HSE06's gap. In our tests on 150 semiconductors to which it gave 1 to 4 eV, HSE06 missed the measured gap by 0.3 eV on average, and was up to about 1 eV too narrow in ionic ones.", "Coordinates of k are in the reciprocal axes of the conventional cell.", "The remaining notes are on the crystal's structure and ground state.", "The gap in r²SCAN+rVV10 is typically 20 to 30% too narrow, by our tests."], "caution": "Some of these results are doubtful; see the notes after them.", "values": {"refractive_index_at_long_wavelengths": 2.2, "electronic_permittivity": 4.85, "refractive_index_at_589_nm": 2.33, "refractive_index_at_589_nm_by_polarisation": {"perpendicular to the ab plane": 2.25, "along b": 2.36, "along a": 2.37}, "birefringence_at_long_wavelengths": 0.092, "birefringence_at_589_nm": 0.122, "abbe_number": 12, "onset_of_direct_absorption_at_1_per_μm_eV": 3.65, "onset_above_band_gap_eV": 0.17, "onset_of_direct_absorption_at_10_per_μm_eV": 3.82, "direct_absorption_at_589_nm_per_μm": 0, "efficiency_of_an_ideal_solar_cell_0.5_μm_thick_by_direct_absorption_percent": 0.8}, "structure": {"cell": {"a": 7.654, "b": 13.24, "c": 7.952, "beta": 108.81}, "sites": [["K", "2a", 0, 0, 0], ["K", "2d", 0, 0.5, 0.5], ["K", "4g", 0, 0.3445, 0], ["Th", "4h", 0, 0.1679, 0.5], ["Se", "4i", 0.2073, 0, 0.714], ["Se", "8j", 0.2435, 0.183, 0.2824]], "relaxed_in": "r²SCAN+rVV10", "starting_structure": "a calculated one from the Alexandria database"}, "ground_state": {"method": "r²SCAN+rVV10", "program": "dft", "energy_above_hull_meV_per_atom": 0, "magnetic_order": "none"}, "notes_on_the_results": {"notes": ["Every transition is moved up by 0.46 eV, which makes the least direct gap 3.48 eV, as in HSE06. That is also its band gap.", "The transition across r²SCAN+rVV10's least direct gap, at the zone-boundary point k = (0, 1, 0), is forbidden or nearly so: its Kane energy 2|p|²/m is under 0.01 eV. The first transition at that point whose mean Kane energy is 1 eV or more lies 0.29 eV higher.", "Some polarisation reaches 1 per μm at 3.59 eV, and at 3.69 eV all of them do, a spread of 0.10 eV. The first polarisation lies perpendicular to the bc plane and the last at 10° from c, 82° apart.", "Up to 10 eV, the mean ε₂, smoothed by 0.1 eV, has peaks of 7.0 at 4.2 eV, 7.0 at 4.8 eV and 5.9 at 7.4 eV.", "Spin–orbit coupling, which is left out, narrows the least direct gap by 0.09 eV, and may move the onsets by as much."]}, "run_times": {"this_property": ["HSE06 single point with band energies (12 atoms, 18 k-points, bands at 5 k-points): 45 s on 16 vCPUs (Intel Xeon).", "r²SCAN+rVV10 single point with independent-particle optics (12 atoms, 45 k-points, 169 bands, k·p interpolation between the k-points): 3.5 min on 4 vCPUs (Intel Xeon).", "r²SCAN+rVV10 single point with independent-particle optics (12 atoms, 45 k-points, 1 k-point for the optics, 52 empty bands): 81 s on 4 vCPUs (Intel Xeon).", "Together these used 31 vCPU-minutes."]}}